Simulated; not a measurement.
{"formula": "Sr2BiGaO5", "space_group": "Cmc2_1", "property": "spin–orbit splittings at the band edges", "method": {"name": "r²SCAN with spin–orbit coupling", "program": "dft", "known_error": "In our tests on 11 semiconductors with no atom heavier than tellurium, r²SCAN's split-off energies were typically 5% under the measured ones (in Carrier and Wei, arXiv:cond-mat/0403409), while its gaps are usually too narrow, and its spin splittings have had only one test against measurement (Sakano et al., arXiv:1205.3005)."}, "notes": ["The bands, and so the gap, were made self-consistent with spin–orbit coupling, with no atom moved.", "Coordinates of k are in the reciprocal axes of the conventional cell.", "The remaining notes are on the crystal's structure and ground state.", "With spin–orbit coupling a gap in r²SCAN is usually too narrow, so it needn't be nearer the real one than the gap without."], "structure": {"cell": {"a": 3.373, "b": 16.669, "c": 9.763}, "sites": [["Sr", "4a", 0, 0.0988, 0], ["Sr", "4a", 0, 0.1102, 0.3818], ["Bi", "4a", 0, 0.2252, 0.6716], ["Ga", "4a", 0, 0.4487, 0.2302], ["O", "4a", 0, 0.0391, 0.6419], ["O", "4a", 0, 0.293, 0.0156], ["O", "4a", 0, 0.3473, 0.3149], ["O", "4a", 0, 0.356, 0.6802], ["O", "4a", 0, 0.4957, 0.8923]], "relaxed_in": "r²SCAN", "starting_structure": "a calculated one from the Alexandria database"}, "values": {"r²SCAN_gap_without_the_coupling_eV": 2.41, "r²SCAN_gap_with_the_coupling_eV": 2.16, "valence_top_at": "near k = (0.31, 0.1, 0)", "conduction_bottom_at": "near k = (0, 0.92, 0)", "valence_spin_splitting_meV": 2, "conduction_spin_splitting_meV": 18, "conduction_spin_splitting_coefficient_α_eV_Å": 0.29}, "ground_state": {"method": "r²SCAN", "program": "dft", "energy_above_hull_meV_per_atom": 105, "magnetic_order": "none"}, "notes_on_the_results": {"notes": ["Without the coupling, neither edge is a threefold level that lies clear of the other bands, so no split-off energy is given.", "Spins at the valence edge: the band's two branches lie 2.0 meV apart. The edge is a valley away from the k-points at which time reversal makes them meet, so it has no linear coefficient.", "Spins at the conduction edge: the band's two branches lie 18 meV apart. The edge lies 0.031 Å⁻¹ from the zone-boundary point k = (0, 1, 0), where time reversal makes them meet, and 5.7 meV lower than the band there. Near that point they part by 2αk, with a linear coefficient α of 0.29 eV Å along [0 1 0], 0.25 along [1 0 0], and next to nothing at right angles to both. The spins turn the opposite way to k as k goes round the point, in Dresselhaus's pattern. Their component along any one axis makes up at most 63% of their squared length, with each direction of k weighted by its splitting squared. But the spin–orbit field that splits the branches keeps less to one axis than the spins do, since they follow it more fully along some axes than along others. The field's share, which is the largest α² over the sum of α² along α's three principal axes, is 58%, and counts as the overall share. Rashba's pattern makes up 2% of the spins' squared length, with the same weights.", "The remaining notes are on the crystal's structure and ground state.", "Without spin–orbit coupling, a wide gap in r²SCAN of an oxide of Bi is typically within about 10% of the measured edge of absorption."]}, "run_times": {"this_property": ["r²SCAN+SOC single point with band energies (18 atoms, 40 k-points, with a search for the band edges over many further k-points): 63 s on 16 vCPUs (AMD EPYC)."]}}